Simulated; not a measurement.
{"formula": "LaRuSiN", "space_group": "P4/nmm", "property": "orbital make-up of the electronic states", "method": {"name": "r²SCAN, with Löwdin's projections of the states", "program": "our DFT code", "known_error": "In our tests on 61 crystals, our DFT code and VASP agreed within 0.05 eV on a centre and 1 point on a share nine times in ten, but another choice of orbitals often changes a share by 10 to 60% of itself, and typically moves a centre by 0.1 eV, or by 0.3 for an early metal's d and 0.7 for a metal's p."}, "notes": ["Our DFT code projects the states on free atoms' orbitals, made orthogonal by Löwdin's method, and our own script averages over energy, so counts and shares are approximate.", "A shell's centre is the mean energy of the middle 80% of its filled states, over all its element's atoms, and its marks are the means around their 10% and 90% points. Its count includes its share of the bonds, so a formally empty shell has one too.", "What a shell has below the lowest energy that is counted, as in the 2s bands of N, O and F, is left out, so its count can be short.", "Energies are from the Fermi level, and states are counted down to −12 eV. A shell may have gaps between its marks, so its centre is a mean and needn't be a level. Weight in a distant band can pull a mark far out, and the centre too.", "Densities of states are of both spins, and are converged to about 5%, except beside narrow peaks and in dips. Those at the Fermi level are averaged over about 0.1 eV, so beside a steep edge they take in its tail.", "The rest of the states lies in shells that aren't named, such as most elements' outer s, or in no orbital, as between the atoms. Most metals' empty p shells aren't projected on, so their neighbours' counts and shares take in part of that weight.", "The d shell of La is wide enough to take in part of the neighbours' states, so its weight in the filled states and at the Fermi level can be too high.", "The f shell of La is empty in the free atom, so its count is mixed in from other states, and its weight in the filled states and at the Fermi level depends much on the projection."], "structure": {"origin_choice": 2, "cell": {"a": 4.042, "c": 8.143}, "sites": [["La", "2c", 0.25, 0.25, 0.3389], ["Ru", "2a", 0.75, 0.25, 0], ["Si", "2c", 0.25, 0.25, 0.8525], ["N", "2c", 0.25, 0.25, 0.6346]], "relaxed_in": "r²SCAN", "starting_structure": "a calculated one from the Alexandria database"}, "values": {"filled_shells": {"La 5d": {"electrons_per_atom": 1.6, "centre_eV": -3.23, "lower_mark_eV": -6.0, "upper_mark_eV": -1.0}, "La 4f": {"electrons_per_atom": 0.2, "centre_eV": -2.51, "lower_mark_eV": -5.1, "upper_mark_eV": -0.8}, "Ru 4d": {"electrons_per_atom": 7.5, "centre_eV": -2.41, "lower_mark_eV": -5.1, "upper_mark_eV": -0.7}, "Si 3p": {"electrons_per_atom": 2.2, "centre_eV": -3.81, "lower_mark_eV": -5.7, "upper_mark_eV": -1.1}, "N 2p": {"electrons_per_atom": 4.1, "centre_eV": -3.51, "lower_mark_eV": -5.3, "upper_mark_eV": -1.8}}, "states_at_the_fermi_level_per_eV_per_atom": 0.22, "mean_states_per_eV_per_atom_in_ranges_from_the_fermi_level": {"−1.5 to 0 eV": 0.51, "−0.3 to 0 eV": 0.31, "0 to 0.3 eV": 0.25, "0 to 1.5 eV": 0.36}, "shares_at_the_fermi_level_percent": {"Ru 4d": 58, "La 5d": 21, "Si 3p": 8, "N 2p": 4, "La 4f": 3, "the rest": 5}, "states_at_the_fermi_level_per_eV_per_atom_of_its_element": {"La 5d": 0.19, "La 4f": 0.028, "Ru 4d": 0.52, "Si 3p": 0.075, "N 2p": 0.033}}, "ground_state": {"method": "r²SCAN", "program": "our DFT code", "energy_above_hull_meV_per_atom": 0, "magnetic_order": "none"}, "notes_on_the_results": {"notes": ["Within 1.5 eV of the Fermi level the density of states, per eV and atom and averaged over about 0.1 eV, is highest (0.96) at the lower end of that range. Within 1.5 eV of the Fermi level it is lowest (0.21) at +0.05 eV."]}, "run_times": {"this_property": ["Our DFT code, r²SCAN single point with density of states (8 atoms, 405 k-points, 2,048-point k-mesh for the density of states): 45 s on 4 vCPUs (AMD EPYC)."]}}